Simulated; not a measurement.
{"what": "Modifying a surface, as before an etch: added F, on bare Rh(100)", "coverage": "12 F atoms in the cell, which is 10.5 per nm², or 3/4 for each (1×1) cell of the unreconstructed face", "series": "The coverage changes, through 1, 4, 8, 12, 16, 24 and 32 in the cell.", "method": "Plane-wave PAW DFT in our DFT code, with a smooth cutoff centred on 570 eV, a Γ-centred 3×3 mesh, a dipole correction, and Gaussian smearing of 0.2 eV, extrapolated to zero. Slabs and gases were relaxed in r²SCAN+rVV10. RPBE and rev-vdW-DF2 are single points on the r²SCAN+rVV10 structures and lattice, and of those only rev-vdW-DF2 has dispersion. The cell keeps the untreated lattice, so a modified layer can be strained. Energies have no zero-point, thermal or spin–orbit terms, and none is a barrier. Each slab's energy had a search for lower electronic states, spin-polarised ones included. Each gas is the lowest of a few shapes, in each functional's own lowest spin, which needn't be the measured ground state.", "starting_surface": "Rh₈₀, over 114.8 Å². The slab was cut from the bulk crystal, with 5 atomic layers. The lowest 2 are held at the bulk's places.", "search": "Basin hopping with short anneals, on the learned potentials PET-MAD-XS and PET-MAD-S (1.6), which have no spin, tried 19,176 structures, with the added atoms on the surface, in its bonds and beneath it. The lowest structures with other added elements were also tried here, first on a learned potential. The surface's own atoms could move, but none was added or lost. A structure didn't count if a molecule had come off, if two like added atoms had bonded, if one lay among the held atoms, or if it stood over 6 Å above the starting top. DFT calculated 16 of them and relaxed 4, with PET-MAD-S choosing the optimiser's steps. DFT ranked them without spin, apart from the few that had a search for lower states, and then tried 2 of the others again with spin. The lowest in this cell needn't be the real surface's form, nor one that it can reach.", "known_errors": "This kind's check against measurements passed for structures, and missed for energies and levels. In r²SCAN+rVV10, 25 bond lengths of adatoms on metals, Si and Ge were off by a mean 1.3% (0.03 Å), and the commonest site was right in all 30 layers, though for I on Ni(100) the lowest structure was a rebuilt one, and not the measured overlayer. It overbound H, O, Cl and I on metals by a mean 12% of the bond to the free atom (0.41 eV in 14 cases, against a mark of 8%), and by 28% in the four with a halogen. On those 14, rev-vdW-DF2 erred by 12% and RPBE by 5%. They take the lowest calculated coverage, which can be below the measured one. In r²SCAN+rVV10, eight changes of a work function, ionisation energy or electron affinity were off by a mean 38% (0.51 eV, against a mark of 25%), and 11 of 12 measured signs were right. The largest error was 87% (2.6 eV), for O on diamond, where the search found a rebuilt layer that the real surface needn't have. Against nine measured enthalpies of reactions among main-group gases, the bare electronic energies were off by a mean 2% (0.16 eV) in r²SCAN+rVV10, 8% in RPBE, 5% in rev-vdW-DF2 and 2% in HSE06. Against four of tungsten's fluorides, which also lack spin–orbit coupling, r²SCAN+rVV10 overbound by a mean 7% (0.9 eV). Removal energies haven't been checked against measurements, and aren't etch rates. They can jump by several eV between coverages, with how well the hole heals. Of about 1,600 whose remaining atoms another calculation also reached, a fifth were over 10% lower with the rest in its lowest known form. RPBE's removal energies can be far below the others'. In one test each on Si, TiN and HfO₂, relaxing the slabs in RPBE at its own volume raised them by 1, 5 and 19% (up to 0.65 eV), which closed under a fifth of that difference. A second search, twice as hard and from another seed, ended over 0.05 eV a cell above or below the first in 3 of 78 plain overlayers, and in 33 of 76 rebuilt layers. Those 33 differed by a median 3% of the mean reaction energy (0.04 eV), and four by over 10%. On the same structures and one k-point, VASP differed from our DFT code by a mean 0.7% in both 173 reaction energies (0.01 eV) and 100 removal energies (0.03 eV).", "doubts": ["Some of these results are doubtful; see the notes after them."], "lowest_structure_in_r²SCAN+rVV10": "The added atoms lie on the surface, and break none of its back bonds.", "reaction_energies_eV (negative is downhill)": [{"reaction": "1/2 F₂(g) → F(surface)", "mean_from_the_starting_surface": {"r²SCAN+rVV10": -2.94, "RPBE": -2.26, "rev-vdW-DF2": -2.64}, "methods_on_its_sign": "they agree", "mean_from_8_to_12_in_the_cell": {"r²SCAN+rVV10": -2.61, "RPBE": -1.94, "rev-vdW-DF2": -2.32}}, {"reaction": "F(g) → F(surface)", "mean_from_the_starting_surface": {"r²SCAN+rVV10": -3.8, "RPBE": -3.24, "rev-vdW-DF2": -3.82}, "methods_on_its_sign": "they agree"}, {"reaction": "HF(g) → F(surface) + 1/2 H₂(g)", "mean_from_the_starting_surface": {"r²SCAN+rVV10": -0.13, "RPBE": 0.44, "rev-vdW-DF2": 0.07}, "methods_on_its_sign": "they disagree"}], "taking_off_an_atom": {"about": "The energy to take one atom of the surface into the gas, alone or with ligands from within 5 Å. PET-MAD-S ranked up to 12 unlike atoms that have enough within that reach, mostly with only their own and the nearest others, and DFT relaxed what the easiest of those left behind. That had no further search, so each value is an upper bound on its reaction's energy in this cell. A lone atom was taken from a modified site. Bonds and moves are net changes, since a like atom can drop into the hole. Only these products were tried.", "from_this_surface": [{"leaves_as": "Rh(g)", "its_unpaired_electrons_in_r²SCAN+rVV10": 3, "energy_eV": {"r²SCAN+rVV10": 6.03, "RPBE": 5.01, "rev-vdW-DF2": 6.34}, "methods_on_the_sign": "they agree", "bonds_cut": {"Rh–Rh": 8, "Rh–F": 1}, "net_bonds_gained_by_the_rest": {"Rh–F": 2}, "atoms_tried": 7, "largest_move_of_the_rest_Å": 1.21}, {"leaves_as": "RhF₃(g)", "its_unpaired_electrons_in_r²SCAN+rVV10": 2, "energy_eV": {"r²SCAN+rVV10": 4.82, "RPBE": 2.17, "rev-vdW-DF2": 4.24}, "methods_on_the_sign": "they agree", "bonds_cut": {"Rh–Rh": 8, "Rh–F": 6}, "net_bonds_gained_by_the_rest": {"Rh–F": 1}, "its_ligands": "It had 2 of its 3 ligands, but by the net change it left 1 of those behind, and took 2 from other atoms.", "atoms_tried": 8, "largest_move_of_the_rest_Å": 1.08}], "from_the_starting_surface": [{"leaves_as": "Rh(g)", "its_unpaired_electrons_in_r²SCAN+rVV10": 3, "energy_eV": {"r²SCAN+rVV10": 6.48, "RPBE": 5.55, "rev-vdW-DF2": 6.83}, "methods_on_the_sign": "they agree", "bonds_cut": {"Rh–Rh": 8}, "atoms_tried": 1, "largest_move_of_the_rest_Å": 0.04, "doubts": ["Some of these results are doubtful; see the notes after them."], "notes_on_the_results": {"doubts": ["In r²SCAN+rVV10 the program warned of: unconfirmed nonmagnetic state."]}}]}, "the_modified_layer": {"about": "All in r²SCAN+rVV10, as means over each group. For the surface's own atoms, two numbers are the values before and after the modification. Bonds are judged by distance. A back bond joins two of the starting surface's atoms, other than H and terminal groups, and counts as broken once it's 25% longer or another atom has gone into it. ICOHP (more negative for a stronger covalent bond, and not a bond energy) and the bond order ICOBI come from our DFT code's own, still provisional projection, and compare only between bonds of the same elements. Bader's charges are left out where their basins are in doubt. Löwdin's depend on the projection, and show only trends.", "added_atoms": [{"atoms": "12 F, bonded to 2 Rh", "height_over_those_Å": 1.51, "Bader_charge_e": -0.57, "Löwdin_charge_e": -0.47, "F–Rh": {"length_Å": 2.04, "range_Å": [2.01, 2.07], "ICOHP_eV": -2.25, "ICOBI": 0.26}}], "lowest_and_highest_added_atom_over_the_starting_top_Å": [1.54, 1.58], "mean_distance_to_the_nearest_like_added_atom_Å": {"F": 2.77}, "the_surface's_atoms": [{"atoms": "8 Rh, bonded to 1 F of the added atoms", "rise_Å": 0.0, "Bader_charge_e": [-0.04, 0.31], "change_of_Löwdin_charge_e": 0.3, "back_bonds_an_atom": {"before": 8.0, "kept": 8.0}, "kept_back_bonds": {"to": "Rh", "length_Å": [2.65, 2.639], "ICOHP_eV": [-1.33, -1.27], "ICOBI": [0.267, 0.261]}}, {"atoms": "8 Rh, bonded to 2 F of the added atoms", "rise_Å": 0.08, "Bader_charge_e": [-0.04, 0.5], "change_of_Löwdin_charge_e": 0.45, "back_bonds_an_atom": {"before": 8.0, "kept": 8.0}, "kept_back_bonds": {"to": "Rh", "length_Å": [2.65, 2.697], "ICOHP_eV": [-1.33, -1.1], "ICOBI": [0.267, 0.231]}}], "broken_back_bonds_in_the_cell": 0}, "levels_eV": {"work_function_before_and_after": {"r²SCAN+rVV10": [5.2, 7.23], "RPBE": [4.92, 6.79], "rev-vdW-DF2": [5.38, 7.18]}, "its_change": {"r²SCAN+rVV10": 2.03, "RPBE": 1.87, "rev-vdW-DF2": 1.8}}, "other_structures": {"others_that_r²SCAN+rVV10_relaxed_to_within_0.01_to_0.2_eV_a_cell": 1, "some_with_other_sites_or_bonds (which needn't be the next lowest)": [{"r²SCAN+rVV10_energy_above_this_one_eV_a_cell": 0.54, "added_atoms": "12 F bonded to 2 Rh. Broken bonds of the surface's own: 5."}]}, "structure": {"about": "Relaxed in r²SCAN+rVV10, in Cartesian Å, and without its 32 deepest atoms.", "cell": [[10.714, 0.0, 0.0], [0.0, 10.714, 0.0], [0.0, 0.0, 27.0]], "added": ["F 8.05 9.22 11.09", "F 2.67 6.85 11.09", "F 8.21 4.14 11.08", "F 2.51 1.22 11.08", "F 0.15 9.47 11.08", "F 10.56 6.60 11.08", "F 2.52 4.03 11.07", "F 8.20 1.32 11.07", "F 5.36 4.02 11.05", "F 5.35 1.34 11.05", "F 5.21 9.37 11.05", "F 5.51 6.70 11.05"], "others": ["Rh 1.29 6.70 9.60", "Rh 9.43 9.37 9.60", "Rh 6.67 9.36 9.59", "Rh 4.05 6.72 9.59", "Rh 6.77 4.04 9.59", "Rh 3.94 1.32 9.59", "Rh 3.96 4.02 9.59", "Rh 6.76 1.34 9.59", "Rh 1.24 3.99 9.51", "Rh 9.48 1.36 9.51", "Rh 9.47 4.01 9.51", "Rh 3.92 9.37 9.51", "Rh 1.25 1.34 9.51", "Rh 6.80 6.70 9.51", "Rh 1.41 9.39 9.50", "Rh 9.30 6.68 9.50", "Rh 5.36 2.68 7.75", "Rh 5.33 5.35 7.71", "Rh 5.38 0.01 7.71", "Rh 2.67 8.03 7.70", "Rh 8.05 8.04 7.70", "Rh 8.02 10.70 7.70", "Rh 2.69 5.37 7.70", "Rh 8.00 2.68 7.67", "Rh 2.71 2.67 7.67", "Rh 0.03 5.35 7.67", "Rh 10.69 0.01 7.67", "Rh 2.69 10.70 7.67", "Rh 8.02 5.37 7.67", "Rh 5.36 8.04 7.67", "Rh 10.71 2.68 7.67", "Rh 0.00 8.04 7.66", "Rh 6.69 1.34 5.80", "Rh 4.02 4.02 5.80", "Rh 4.02 9.38 5.79", "Rh 6.69 6.70 5.79", "Rh 4.01 6.69 5.79", "Rh 6.70 9.38 5.79", "Rh 6.69 4.01 5.79", "Rh 4.02 1.35 5.79", "Rh 1.34 4.03 5.78", "Rh 9.37 1.33 5.78", "Rh 9.38 6.70 5.78", "Rh 1.33 9.37 5.78", "Rh 1.34 6.70 5.77", "Rh 9.37 9.38 5.77", "Rh 1.34 1.34 5.76", "Rh 9.37 4.02 5.76"]}, "notes_on_the_results": {"doubts": ["Of the starting surface: In r²SCAN+rVV10 the program warned of: unconfirmed nonmagnetic state."]}, "run_times": ["r²SCAN+rVV10 relaxation of the starting surface in our DFT code, with other functionals' single points (80 atoms): 3,024 s on 16 vCPUs (AMD EPYC).", "r²SCAN+rVV10 relaxations of a gas in our DFT code, with other functionals' single points, 6 runs (1 to 4 atoms): 29 to 2,382 s each on 8 vCPUs (AMD EPYC).", "relaxations with the treatment undone, on the learned potential PET-MAD-S (1.6): 33 s on 32 vCPUs (AMD EPYC 9755).", "r²SCAN+rVV10 relaxations of the surfaces that products leave behind, in our DFT code, with other functionals' single points, 2 runs (79 to 91 atoms): 1,570 to 13,052 s each on 32 vCPUs (AMD EPYC, Intel Xeon).", "basin hopping on the learned potentials PET-MAD-XS and PET-MAD-S (1.6), 2 runs (92 atoms): 2,285 to 3,049 s each on 16 vCPUs (AMD EPYC).", "r²SCAN+rVV10 relaxations of a coverage's candidates in our DFT code, with other functionals' single points, 2 runs (92 atoms): 4,454 to 11,089 s each on 32 vCPUs (Intel Xeon).", "relaxations with a learned potential, and not DFT (92 atoms): 4 s on one shared H100."]}